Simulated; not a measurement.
{"formula": "GdMoO5", "space_group": "P2_1/c", "property": "effective masses", "method": {"name": "r²SCAN without spin–orbit coupling or phonons, as the bare bands' conductivity masses, averaged over each edge's carriers at 300 K", "program": "The DFT code and BoltzTraP2 26.3.1", "known_error": "We have no test on magnets or on bands as narrow as its electrons' and holes', whose masses depend strongly on the functional, and whose real carriers often hop as small polarons."}, "notes": ["A carrier's mass is the harmonic mean over directions.", "The distance to the next band is the least at one k-point, among the states within 0.1 eV of the edge.", "Spin–orbit coupling on its heavy atoms can change the masses markedly.", "The moments are held in their order, which a real crystal may have lost at 300 K. Another order, even of nearly the same energy, can halve or double a heavy mass.", "Values are capped at 50 mₑ. A heavier mass is only rough, and the interpolation's noise can make it far too light.", "Coordinates of k are in the reciprocal axes of the conventional cell.", "The remaining notes are on the crystal's structure and ground state.", "The gap in r²SCAN is typically 20 to 30% too narrow, by our tests.", "r²SCAN can choose the wrong magnetic order, or give one to a crystal that really has none."], "caution": "Some of these results are doubtful; see the notes after them.", "values": {"electron_mass_mₑ": 3.7, "electron_masses_by_direction_mₑ": {"at 15° from the normal to the bc plane": 2.3, "at 15° from c": 2.8, "along b": 34}, "electron_density_of_states_mass_mₑ": 5.5, "effective_density_of_conduction_states_at_300_K_per_cm3": 3.3e+20, "conduction_bottom_at": "near k = (0.04, 0.08, 0.47)", "distance_to_the_next_conduction_band_of_its_spin_eV": 0.0, "hole_mass_mₑ": 12, "hole_masses_by_direction_mₑ": {"at 18° from the normal to the ab plane": 4.3, "at 18° from a": "over 50", "along b": "over 50"}, "hole_density_of_states_mass_mₑ": 18, "effective_density_of_valence_states_at_300_K_per_cm3": 1.9e+21, "valence_top_at": "zone-boundary point k = (0, 0.5, 0)", "distance_to_the_next_valence_band_of_its_spin_eV": 0.0}, "structure": {"cell": {"a": 5.324, "b": 12.596, "c": 6.927, "beta": 116.42}, "sites": [["Gd", "4e", 0.1575, 0.0612, 0.2839], ["Mo", "4e", 0.4176, 0.1361, 0.8554], ["O", "4e", 0.0455, 0.5549, 0.9884], ["O", "4e", 0.2101, 0.0578, 0.9551], ["O", "4e", 0.2693, 0.6596, 0.419], ["O", "4e", 0.2722, 0.2389, 0.2659], ["O", "4e", 0.4845, 0.5771, 0.8392]], "relaxed_in": "r²SCAN", "starting_structure": "a calculated one from the Alexandria database"}, "ground_state": {"method": "r²SCAN", "program": "dft", "energy_above_hull_meV_per_atom": 53, "magnetic_order": "antiferromagnetic", "kind_of_order_is_decided_in_this_method": false}, "notes_on_the_results": {"notes": ["Holes, whose edge lies at the zone-boundary point k = (0, 0.5, 0): 4.35 mₑ at 18° from the normal to the ab plane, 70 at 18° from a and 1300 along b, with a harmonic mean of 12.2. Their density-of-states mass, with all bands and valleys, is 18.1 mₑ. At the edge's own wavevector, the next band of its spin lies 0.01 eV lower. Among the states within 0.1 eV of the edge, that vertical distance falls to zero.", "HSE06 puts the valence top at Γ, so the holes' masses may differ from these.", "The remaining notes are on the crystal's structure and ground state.", "The magnetic order is undecided, since the lowest states are too close to rank with confidence."]}, "run_times": {"this_property": ["r²SCAN single point with band energies, 6 runs (28 atoms, 96 k-points, spin-polarised): from 64 s (bands at 1 k-point) to 4.6 min (bands at 320 k-points) on 16 vCPUs (AMD EPYC), summing to 16 min.", "BoltzTraP2, band interpolation and Boltzmann transport (28 atoms, 20 bands, 328 irreducible k-points): 6 s on 4 vCPUs (AMD EPYC).", "Together these used 4.1 vCPU-hours."]}}